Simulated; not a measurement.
{"formula": "Ba2ZnSb2", "space_group": "Ibam", "property": "Seebeck coefficient against doping and temperature", "of": {"carriers": "electrons"}, "method": {"name": "Boltzmann equation at a constant relaxation time, on r²SCAN's bands with spin–orbit coupling and without rVV10", "program": "The DFT code and BoltzTraP2 26.3.1", "known_error": "In our tests on 18 doped crystals with gaps under 1 eV in r²SCAN, it missed 76 measured coefficients by 24 μV/K in the median, and nine in ten by under 100."}, "notes": ["BoltzTraP2 interpolated the bands from 244 k-points that symmetry leaves distinct, and misses further points near the edges by about 1 meV.", "The undoped values hang on the gap, and the coefficient above all on the assumption that electrons and holes have the same relaxation time. At 300 K they hold only for a perfect crystal, since a real one's defects can outnumber so few carriers.", "Each mass is that of one parabolic band with as many electrons and the same conductivity or Seebeck coefficient. Those are of the electrons alone, and count the undoped crystal's own among them.", "The values without an axis are for grains of all orientations side by side.", "While one sign of carrier conducts, the coefficient depends on how the relaxation time changes with energy, and not on its length. The second set of values has scattering in proportion to the density of states, which in doped crystals missed measurements by more, nearly always falling short, and sometimes had the wrong sign.", "Doping only moves the Fermi level in the static crystal's bands, which is crude at 10²¹ per cm³. Phonon drag and polarons are left out, and whether the crystal can be so doped or so heated isn't calculated.", "The remaining notes are on the crystal's structure and ground state.", "Without spin–orbit coupling, a narrow gap in r²SCAN+rVV10 of a compound of Sb, Te, Hg or Tl can be too wide as well as too narrow.", "With spin–orbit coupling a gap in r²SCAN+rVV10 is usually too narrow, so it needn't be nearer the real one than the gap without."], "caution": "Some of these results are doubtful; see the notes after them.", "structure": {"cell": {"a": 7.197, "b": 14.161, "c": 6.966}, "sites": [["Ba", "8j", 0.2038, 0.3632, 0], ["Zn", "4a", 0, 0, 0.25], ["Sb", "8j", 0.2054, 0.1104, 0]], "relaxed_in": "r²SCAN+rVV10", "starting_structure": "a measured one from the Crystallography Open Database"}, "values": {"net_doping_per_cm3": [1e+18, 1e+19, 1e+20, 1e+21], "seebeck_coefficient_microvolt_per_K": {"300 K": [-521, -327, -154, -45], "600 K": [-62, -386, -232, -88], "900 K": [27, -110, -273, -122]}, "seebeck_coefficient_with_scattering_by_density_of_states_microvolt_per_K": {"300 K": [-440, -251, -118, -3], "600 K": [67, -310, -184, -30], "900 K": [85, -21, -207, -61]}, "seebeck_coefficient_by_axis_microvolt_per_K": {"a": {"300 K": [-550, -354, -166, -55], "600 K": [77, -377, -243, -107], "900 K": [116, -24, -284, -144]}, "b": {"300 K": [-519, -324, -147, -34], "600 K": [-198, -387, -217, -65], "900 K": [-116, -218, -256, -96]}, "c": {"300 K": [-504, -313, -165, -54], "600 K": [24, -392, -256, -102], "900 K": [108, -41, -294, -137]}}, "conductivity_over_relaxation_time_1e18_per_ohm_m_s": {"300 K": [0.032, 0.32, 3.1, 32], "600 K": [0.12, 0.33, 3.1, 31], "900 K": [0.81, 0.84, 3.2, 30]}, "conductivity_over_relaxation_time_by_axis_1e18_per_ohm_m_s": {"a": {"300 K": [0.017, 0.17, 1.9, 22], "600 K": [0.096, 0.21, 2.0, 23], "900 K": [0.72, 0.69, 2.2, 24]}, "b": {"300 K": [0.056, 0.56, 5.3, 43], "600 K": [0.16, 0.54, 5.0, 40], "900 K": [0.91, 1.1, 4.7, 37]}, "c": {"300 K": [0.023, 0.22, 2.0, 31], "600 K": [0.098, 0.24, 2.3, 31], "900 K": [0.8, 0.78, 2.7, 30]}}, "undoped_seebeck_coefficient_microvolt_per_K": {"300 K": 202, "600 K": 89, "900 K": 43}, "undoped_seebeck_coefficient_with_scattering_by_density_of_states_microvolt_per_K": {"300 K": 390, "600 K": 181, "900 K": 97}, "undoped_seebeck_coefficient_by_axis_microvolt_per_K": {"a": {"300 K": 425, "600 K": 217, "900 K": 130}, "b": {"300 K": 54, "600 K": -62, "900 K": -102}, "c": {"300 K": 252, "600 K": 177, "900 K": 124}}, "undoped_conductivity_over_relaxation_time_1e18_per_ohm_m_s": {"300 K": 0.00083, "600 K": 0.12, "900 K": 0.81}, "undoped_conductivity_over_relaxation_time_by_axis_1e18_per_ohm_m_s": {"a": {"300 K": 0.00067, "600 K": 0.11, "900 K": 0.73}, "b": {"300 K": 0.0012, "600 K": 0.15, "900 K": 0.9}, "c": {"300 K": 0.00061, "600 K": 0.1, "900 K": 0.81}}, "undoped_carriers_of_each_sign_per_cm3": {"300 K": 9500000000000000.0, "600 K": 1.5e+18, "900 K": 1.1e+19}, "fermi_level_above_the_conduction_band_bottom_eV": {"300 K": [-0.09, -0.02, 0.06, 0.28], "600 K": [-0.2, -0.11, 0.02, 0.26], "900 K": [-0.21, -0.18, -0.03, 0.24]}, "conductivity_mass_in_electron_masses": {"300 K": [0.88, 0.89, 0.92, 0.87], "600 K": [0.9, 0.9, 0.9, 0.9], "900 K": [0.91, 0.91, 0.91, 0.94]}, "seebeck_mass_in_electron_masses": {"300 K": [1.2, 1.3, 1.4, 1.5], "600 K": [1.3, 1.4, 1.4, 1.5], "900 K": [1.4, 1.4, 1.4, 1.5]}, "highest_power_factor_over_relaxation_time_1e10_W_per_m_K2_s": {"300 K": 7.5, "600 K": 24, "900 K": 45}, "doping_at_that_power_factor_per_cm3": {"300 K": 2e+20, "600 K": 1e+21, "900 K": 1e+21}, "seebeck_coefficient_at_that_power_factor_microvolt_per_K": {"300 K": -126, "600 K": -88, "900 K": -122}, "with_a_coefficient_of_at_least_100_microvolt_per_K": {"highest_power_factor_over_relaxation_time_1e10_W_per_m_K2_s": {"600 K": 23}, "doping_at_that_power_factor_per_cm3": {"600 K": 7e+20}, "seebeck_coefficient_at_that_power_factor_microvolt_per_K": {"600 K": -102}}, "gap_of_these_bands_eV": 0.4}, "ground_state": {"method": "r²SCAN+rVV10", "program": "dft", "energy_above_hull_meV_per_atom": 0, "magnetic_order": "none"}, "notes_on_the_results": {"notes": ["The undoped crystal's own electrons and holes change the coefficient by 10 μV/K or more up to 10¹⁹ per cm³ at 600 K and up to 10²⁰ at 900 K, and the second set's often at heavier doping and lower temperature too. Those values, of which some even have their sign reversed, hang on the gap, and on giving electrons and holes the same relaxation time. r²SCAN usually makes a gap too narrow. HSE06 gives these bands a gap of 0.58 eV.", "The bands have a gap of 0.40 eV, against a gap of 0.59 eV without spin–orbit coupling.", "Within 0.3 eV of their bottom, the conduction bands have minima at the zone-boundary point k = (0, 1, 0) (one valley) and at the zone-boundary point k = (0, 1, 0) (one valley, 0.23 eV higher). Here k is in the reciprocal axes of the conventional cell. Valleys with a barrier of under 15 meV between them count as one.", "The highest power factor is sought among the dopings of 10¹⁷ to 10²¹ per cm³ that give the coefficient the carriers' own sign, and leave the Fermi level within 0.5 eV of the gap. At 600 and 900 K it is still rising at one of those limits. At 600 K its coefficient is under 100 μV/K in size, so the carriers' own conduction of heat would leave a poor thermoelectric."]}, "run_times": {"this_property": ["r²SCAN single point, 2 runs (10 atoms): 12 s (32 k-points) and 15 s (128 k-points) on 4 vCPUs (AMD EPYC).", "r²SCAN single point with band energies (10 atoms, 72 k-points, bands at 80 k-points): 10 s on 16 vCPUs (AMD EPYC).", "r²SCAN single point with band energies (10 atoms, 72 k-points, bands at 22 k-points): 18 s on 4 vCPUs (AMD EPYC).", "r²SCAN+SOC single point with band energies, 4 runs (10 atoms, 48 k-points): from 11 s (bands at 4 k-points) to 55 s (bands at 119 k-points) on 16 vCPUs (AMD EPYC), summing to 2.4 min.", "BoltzTraP2, band interpolation and Boltzmann transport (10 atoms, 8 bands, 244 irreducible k-points): 9 s on 4 vCPUs (AMD EPYC).", "BoltzTraP2, band interpolation and search for valleys (10 atoms, 8 bands, 244 irreducible k-points): 5 s on 4 vCPUs (AMD EPYC).", "Together these used 44 vCPU-minutes."]}}